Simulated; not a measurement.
{"formula": "MgIrBi", "space_group": "F-43m", "property": "relaxed structure and formation energy", "method": {"name": "r²SCAN", "program": "dft", "known_error": "On compounds other than oxides and halides in our tests, it missed measured formation enthalpies by 0.06 eV per atom and volumes by 1.6% on average. Its competing phases and elements may have used any of our builds. Put on one zero, their energies agreed within 0.13 meV per atom in nine of ten, but about one magnetic run in fifty ended in another state."}, "notes": ["A learned potential took the relaxation's first steps, and DFT finished it. No distortion of lower symmetry was looked for, except any that an order of spins or orbitals brings, so the crystal may be unstable against one.", "The values with spin–orbit coupling rest on a further run, with no atom moved. All the others leave it out. In our tests on four compounds of Pb, formation energies lay 0.12 eV per atom below measured enthalpies on average without the coupling, and 0.03 below with it.", "The hull is built from a list of measured and predicted phases of these elements, in the same method. Most of those were relaxed by a learned potential and then loosely by DFT, which in a few left the potential's cell as it was.", "In our tests the cohesive energies of 22 transition metals missed by 0.4 eV per atom on average, and a compound carries its elements' errors in proportion.", "Without spin–orbit coupling, which lowers free atoms of Tl, Pb, Bi and Po, the cohesive energy is too high.", "The states at the Fermi level are averaged over about 0.1 eV.", "The formation energy is relative to hcp Mg, fcc Ir and rhombohedral Bi.", "Our list of phases has no other structure of this formula, so none was compared."], "values": {"formation_energy_eV_per_atom": -0.191, "energy_above_hull_meV_per_atom": 79, "cohesive_energy_eV_per_atom": 3.9, "band_gap_eV": 0.0, "states_at_fermi_level_per_eV_per_atom": 0.65, "unenhanced_sommerfeld_coefficient_mJ_per_K2_per_mol_of_atoms": 1.53, "density_g_per_cm3": 10.81, "volume_Å3_per_atom": 21.8, "magnetic_order": "none", "formation_energy_with_spin_orbit_eV_per_atom": -0.115, "band_gap_with_spin_orbit_eV": 0.0, "states_at_fermi_level_with_spin_orbit_per_eV_per_atom": 0.75, "dimensions_of_bonding": 3, "is_polar": false, "nearest_neighbours_Å": {"Ir–Bi": 2.77, "Mg–Ir": 2.77}, "neighbours": {"Mg": "4 Ir at 2.77 Å and 6 Bi at 3.20 Å", "Ir": "4 Mg at 2.77 Å and 4 Bi at 2.77 Å", "Bi": "4 Ir at 2.77 Å and 6 Mg at 3.20 Å"}, "lowest_mixture_of_other_formulas": [{"formula": "Mg2Ir3", "space_group": "C2/m", "share_of_atoms": 0.556, "formation_energy_eV_per_atom": -0.377, "structure_is_from": "the Materials Project"}, {"formula": "Bi", "share_of_atoms": 0.259}, {"formula": "Mg3Bi2", "space_group": "Ia-3", "share_of_atoms": 0.185, "formation_energy_eV_per_atom": -0.324, "structure_is_from": "the Materials Project"}], "energy_above_that_mixture_meV_per_atom": 79}, "structure": {"cell": {"a": 6.395}, "sites": [["Mg", "4a", 0, 0, 0], ["Ir", "4c", 0.25, 0.25, 0.25], ["Bi", "4b", 0.5, 0.5, 0.5]], "relaxed_in": "r²SCAN", "before_relaxation": {"source": "a calculated one from the Alexandria database", "space_group": "F-43m", "cell": {"a": 6.46}, "sites": [["Mg", "4a", 0, 0, 0], ["Ir", "4c", 0.25, 0.25, 0.25], ["Bi", "4b", 0.5, 0.5, 0.5]]}}, "notes_on_the_results": {"notes": ["No lower state came from starting with parallel or opposed spins."]}, "run_times": {"relaxation_and_ground_state": ["The learned potential PET-MAD, first guess at the structure, which DFT may not use (3 atoms): 11 s on 4 vCPUs (AMD EPYC).", "r²SCAN single point, 7 runs: from 4 s (3 atoms, 8×8×8 k-mesh, light settings) to 9 s (6 atoms, 256 k-points, spin-polarised, light settings) on 4 vCPUs (AMD EPYC), summing to 44 s.", "r²SCAN relaxation, 2 runs (3 atoms): 7 s (8×8×8 k-mesh, 4 steps) and 13 s (15×15×15 k-mesh, 3 steps) on 4 vCPUs (AMD EPYC).", "r²SCAN single point with band energies (3 atoms, 9×9×9 k-mesh, bands at 132 k-points): 8 s on 4 vCPUs (AMD EPYC).", "r²SCAN single point with density of states (3 atoms, 13×13×13 k-mesh): 10 s on 4 vCPUs (AMD EPYC).", "r²SCAN+SOC single point with density of states (3 atoms, 13×13×13 k-mesh): 11 s on 16 vCPUs (AMD EPYC).", "Together these used 9.1 vCPU-minutes."]}}